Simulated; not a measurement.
{"formula": "TmZn12", "space_group": "I4/mmm", "property": "relaxed structure and formation energy", "method": {"name": "r²SCAN", "program": "our DFT code", "known_error": "On compounds of trivalent lanthanides with 4f in the core in our tests, it missed measured volumes by 1.5% and five formation enthalpies by 0.1 eV per atom on average. Its competing phases and elements may have used one too. Put on one zero, their energies agreed within 0.13 meV per atom in nine of ten, but about one magnetic run in fifty ended in another state."}, "notes": ["A learned potential took the relaxation's first steps, and DFT finished it. No distortion of lower symmetry was looked for, except any that an order of spins or orbitals brings, so the crystal may be unstable against one.", "The hull is built from a list of measured and predicted phases of these elements, in the same method. Most of those were relaxed by a learned potential and then loosely by DFT, which in a few left the potential's cell as it was.", "The states at the Fermi level are averaged over about 0.1 eV.", "A label such as Zn1 counts that element's sites, in the structure's order.", "The formation energy is relative to hcp Tm (taken without spin, though weak 5d moments would lower it by about 25 meV per atom) and hcp Zn.", "Our list of phases has no other structure of this formula, so none was compared.", "Tm is calculated as trivalent, with its 4f electrons held in the core, so their moment and levels are left out. Its PAW file is pslibrary's, regenerated with an added f projector that was set by agreement with VASP.", "Holding 4f in the core leaves false steps in formation energy from one lanthanide to the next. The energy above the hull mostly cancels these steps. A frozen 4f shell overstates the lanthanides' contraction. In our r²SCAN tests against measured cells, insulators' volumes were typically 2% too large with Pr or Nd and 1 to 2% too small with Dy to Tm, against 0.5% too large with Y, La or Lu."], "structure": {"cell": {"a": 8.716, "c": 5.112}, "sites": [["Tm", "2a", 0, 0, 0], ["Zn", "8f", 0.25, 0.25, 0.25], ["Zn", "8i", 0.3538, 0, 0], ["Zn", "8j", 0.2835, 0.5, 0]], "relaxed_in": "r²SCAN", "before_relaxation": {"source": "a calculated one from the Materials Project", "space_group": "I4/mmm", "cell": {"a": 8.746, "c": 5.092}, "sites": [["Tm", "2a", 0, 0, 0], ["Zn", "8f", 0.25, 0.25, 0.25], ["Zn", "8i", 0.3532, 0, 0], ["Zn", "8j", 0.2846, 0.5, 0]]}}, "values": {"formation_energy_eV_per_atom": -0.2, "energy_above_hull_meV_per_atom": 0, "band_gap_eV": 0.0, "states_at_fermi_level_per_eV_per_atom": 0.18, "unenhanced_sommerfeld_coefficient_mJ_per_K2_per_mol_of_atoms": 0.42, "density_g_per_cm3": 8.16, "volume_Å3_per_atom": 14.93, "magnetic_order_without_4f_moments": "none", "dimensions_of_bonding": 3, "is_polar": false, "nearest_neighbours_Å": {"Zn–Zn": 2.54, "Tm–Zn": 3.08}, "neighbours": {"Tm": "20 Zn (4 at 3.08, 8 at 3.18 and 8 at 3.34 Å)", "Zn1": "10 Zn (4 at 2.54, 2 at 2.56 and 4 at 2.68 Å) and 2 Tm at 3.34 Å [icosahedron]", "Zn2": "13 Zn at 2.55 to 3.13 Å and 1 Tm at 3.08 Å", "Zn3": "10 Zn at 2.54 to 2.82 Å and 2 Tm at 3.18 Å [distorted icosahedron]"}, "lowest_mixture_of_other_formulas": [{"formula": "Tm2Zn17", "space_group": "R-3m", "share_of_atoms": 0.731, "formation_energy_eV_per_atom": -0.264, "structure_is_from": "the Materials Project"}, {"formula": "Zn", "share_of_atoms": 0.269}], "energy_above_that_mixture_meV_per_atom": -7}, "notes_on_the_results": {"notes": ["The relaxed crystal is itself among the listed phases, one from the Materials Project, and the Materials Project or the COD lists a sample in its space group.", "No lower state came from starting with parallel spins."]}, "run_times": {"relaxation_and_ground_state": ["The learned potential PET-OMat, first guess at the structure, which DFT may not use (13 atoms): 7 s on 4 vCPUs (AMD EPYC).", "Our DFT code, r²SCAN single point, 5 runs (13 atoms): from 11 s (45 k-points, spin-polarised) to 24 s (500 k-points) on 4 vCPUs (AMD EPYC), summing to 78 s.", "Our DFT code, r²SCAN relaxation, 2 runs (13 atoms): 13 s (180 k-points, 6 steps) and 14 s (500 k-points, 5 steps) on 16 vCPUs (AMD EPYC).", "Our DFT code, r²SCAN single point with band energies (13 atoms, 256 k-points, bands at 140 k-points): 13 s on 16 vCPUs (AMD EPYC).", "Together these used 16 vCPU-minutes."]}}